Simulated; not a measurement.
{"formula": "La4TaN5", "space_group": "I4", "property": "plasma frequency and Fermi velocity", "method": {"name": "r²SCAN", "program": "The DFT code and BoltzTraP2 26.3.1", "known_error": "In our tests on 28 metals, its plasma frequencies missed the measured ones by 13% in the median and were mostly too high, most of all in the magnets Fe and FeSn, at 1.7 and 2.6 times the measured."}, "notes": ["BoltzTraP2 interpolated the bands from 168 irreducible k-points. The sums over the Fermi surface are at 300 K, without spin–orbit coupling. The plasma frequency is Drude's, unscreened. All electrons are taken to have one mean free path λ, which isn't calculated. Correlations that make electrons heavier are left out."], "values": {"plasma_frequency_eV": 3.33, "rms_fermi_velocity_1e5_m_per_s": 4.78, "resistivity_times_mean_free_path_1e-16_ohm_m2": 21.6, "lowest_plasma_frequency_eV": 2.98, "highest_plasma_frequency_eV": 3.92, "resistivity_times_mean_free_path_along_best_axis_1e-16_ohm_m2": 16.1, "resistivity_times_mean_free_path_along_worst_axis_1e-16_ohm_m2": 26.1}, "structure": {"cell": {"a": 7.954, "c": 5.322}, "sites": [["La", "8c", 0.1083, 0.3046, 0], ["Ta", "2a", 0, 0, 0.4426], ["N", "2a", 0, 0, 0.0848], ["N", "8c", 0.0872, 0.2548, 0.4964]], "relaxed_in": "r²SCAN", "starting_structure": "a calculated one from the Alexandria database"}, "ground_state": {"method": "r²SCAN", "program": "dft", "energy_above_hull_meV_per_atom": 29, "magnetic_order": "none"}, "notes_on_the_results": {"notes": ["The plasma frequency is 2.98 eV in the ab plane and 3.92 along c, with a root mean square of 3.33. On their own k-mesh, these sums have 0.31 states per eV and atom at the Fermi level.", "The resistivity times λ is 26.1 × 10⁻¹⁶ Ω m² in the ab plane and 16.1 along c, with a harmonic mean of 21.6."]}, "run_times": {"this_property": ["r²SCAN single point with band energies (10 atoms, 256 k-points, bands at 75 k-points): 28 s on 4 vCPUs (AMD EPYC).", "r²SCAN single point with band energies, 2 runs (10 atoms, 256 k-points): 17 s (bands at 168 k-points) and 26 s (bands at 320 k-points) on 16 vCPUs (AMD EPYC).", "BoltzTraP2, band interpolation and Boltzmann transport, 2 runs (10 atoms, 3 bands): 4 s (75 irreducible k-points) and 4 s (168 irreducible k-points) on 4 vCPUs (AMD EPYC).", "Together these used 14 vCPU-minutes."]}}